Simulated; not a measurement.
{"formula": "Mg2Ir3PtSn4", "space_group": "P-4m2", "property": "relaxed structure and formation energy", "method": {"name": "r²SCAN", "program": "our DFT code", "known_error": "On alloys and other crystals with few anions or none in our tests, it missed measured formation enthalpies by 0.05 eV per atom and volumes by 1.5% on average. Its competing phases and elements may have used any of our builds. Put on one zero, their energies agreed within 0.13 meV per atom in nine of ten, but about one magnetic run in fifty ended in another state."}, "notes": ["The values with spin–orbit coupling rest on a further run, with no atom moved. All the others leave it out. In our tests on six compounds, our DFT code and VASP differed by 0.01 eV per atom on average in the coupling's effect on the formation energy.", "The hull is built from a list of measured and predicted phases of these elements, in the same method. Most of those were relaxed by a learned potential and then loosely by DFT, which in a few left the potential's cell as it was.", "In our tests the cohesive energies of 22 transition metals missed by 0.4 eV per atom on average, and a compound carries its elements' errors in proportion.", "The states at the Fermi level are averaged over about 0.1 eV.", "A label such as Ir1 counts that element's sites, in the structure's order.", "The formation energy is relative to hcp Mg, fcc Ir, fcc Pt and grey Sn.", "Our list of phases has no other structure of this formula, so none was compared.", "r²SCAN puts grey tin, the reference for Sn, about 0.1 eV per atom too far below white tin, the metal (against the real difference in Mehl et al., arXiv:2010.07168). So a metal's formation energy can be about 0.1 eV too high for each Sn atom, as our fit to measured intermetallics also finds, with a wide scatter. That changes its energy above the hull only where elemental Sn is a competing phase."], "values": {"formation_energy_eV_per_atom": -0.205, "energy_above_hull_meV_per_atom": 258, "cohesive_energy_eV_per_atom": 4.56, "band_gap_eV": 0.0, "states_at_fermi_level_per_eV_per_atom": 0.41, "unenhanced_sommerfeld_coefficient_mJ_per_K2_per_mol_of_atoms": 0.98, "density_g_per_cm3": 10.54, "volume_Å3_per_atom": 20.41, "magnetic_order": "none", "formation_energy_with_spin_orbit_eV_per_atom": -0.184, "band_gap_with_spin_orbit_eV": 0.0, "states_at_fermi_level_with_spin_orbit_per_eV_per_atom": 0.42, "dimensions_of_bonding": 3, "is_polar": false, "nearest_neighbours_Å": {"Ir–Sn": 2.59, "Pt–Sn": 2.64, "Mg–Ir": 3.1}, "neighbours": {"Mg": "4 Ir at 3.10 Å and 8 Sn (4 at 3.36 and 4 at 3.37 Å)", "Pt": "4 Sn at 2.64 Å and 4 Ir at 2.94 Å", "Ir1": "4 Sn at 2.64 Å and 4 Pt at 2.94 Å", "Ir2": "5 Sn (1 at 2.59 and 4 at 2.68 Å) and 4 Mg at 3.10 Å", "Sn1 and Sn2": "4 Ir at 2.68 Å, 4 Sn at 2.94 Å and 4 Mg at 3.37 Å [distorted cuboctahedron]", "Sn3": "3 Ir (1 at 2.59 and 2 at 2.64 Å), 2 Pt at 2.64 Å and 4 Mg at 3.36 Å"}, "shortest_distances_of_other_pairs_Å": {"Mg–Pt": 3.85}, "lowest_mixture_of_other_formulas": [{"formula": "IrSn2", "space_group": "Fm-3m", "share_of_atoms": 0.45, "formation_energy_eV_per_atom": -0.298, "structure_is_from": "the Materials Project"}, {"formula": "Mg2Ir3Sn", "space_group": "P-3m1", "share_of_atoms": 0.3, "formation_energy_eV_per_atom": -0.427, "structure_is_by_analogy": true}, {"formula": "MgPtSn", "space_group": "F-43m", "share_of_atoms": 0.15, "formation_energy_eV_per_atom": -0.731, "structure_is_from": "OQMD"}, {"formula": "MgPt", "space_group": "P4/mmm", "share_of_atoms": 0.1, "formation_energy_eV_per_atom": -0.912, "structure_is_by_analogy": true}], "energy_above_that_mixture_meV_per_atom": 258}, "structure": {"cell": {"a": 4.163, "c": 11.781}, "sites": [["Mg", "2g", 0, 0.5, 0.275], ["Pt", "1a", 0, 0, 0], ["Ir", "1b", 0.5, 0.5, 0], ["Ir", "2g", 0, 0.5, 0.6426], ["Sn", "1c", 0.5, 0.5, 0.5], ["Sn", "1d", 0, 0, 0.5], ["Sn", "2g", 0, 0.5, 0.8623]], "relaxed_in": "r²SCAN", "before_relaxation": {"source": "a guess, made by putting other elements into a known structure and scaling its cell", "space_group": "P-4m2", "cell": {"a": 4.21, "c": 11.436}, "sites": [["Mg", "2g", 0, 0.5, 0.2427], ["Pt", "1a", 0, 0, 0], ["Ir", "1b", 0.5, 0.5, 0], ["Ir", "2g", 0, 0.5, 0.6395], ["Sn", "1c", 0.5, 0.5, 0.5], ["Sn", "1d", 0, 0, 0.5], ["Sn", "2g", 0, 0.5, 0.8686]]}}, "notes_on_the_results": {"notes": ["DFT reaches this structure both by itself and after a learned potential has taken the relaxation's first steps. No distortion of lower symmetry was looked for, except any that an order of spins or orbitals brings, so the crystal may be unstable against one.", "No lower state came from starting with parallel or opposed spins."]}, "run_times": {"relaxation_and_ground_state": ["The learned potential PET-MAD, first guess at the structure, which DFT may not use (10 atoms): 19 s on 4 vCPUs (AMD EPYC).", "Our DFT code, r²SCAN single point, 9 runs: from 11 s (10 atoms, 144 k-points, light settings) to 77 s (20 atoms, 72 k-points, spin-polarised, light settings) on 4 vCPUs (AMD EPYC), summing to 4.7 min.", "Our DFT code, r²SCAN single point, 2 runs (20 atoms, 72 k-points, spin-polarised, light settings): 21 to 26 s each on 16 vCPUs (AMD EPYC).", "Our DFT code, r²SCAN relaxation (10 atoms, 243 k-points, 6 steps): 12 s on 16 vCPUs (AMD EPYC).", "Our DFT code, r²SCAN relaxation (10 atoms, 100 k-points, 6 steps): 26 s on 4 vCPUs (AMD EPYC).", "Our DFT code, r²SCAN single point with band energies (10 atoms, 256 k-points, bands at 121 k-points): 14 s on 16 vCPUs (AMD EPYC).", "Our DFT code, r²SCAN single point with density of states (10 atoms, 147 k-points, 1,176-point k-mesh for the density of states): 13 s on 16 vCPUs (AMD EPYC).", "Our DFT code, r²SCAN+SOC single point with density of states (10 atoms, 147 k-points, 1,176-point k-mesh for the density of states): 36 s on 16 vCPUs (AMD EPYC).", "Together these used 54 vCPU-minutes."]}}